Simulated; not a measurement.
{"property": "adsorption energy", "adsorbate": "Ta(NtBu)(NMe2)3", "adsorbate_name": "(tert-butylimido)tris(dimethylamido)tantalum", "adsorbate_formula": "C10H27N4Ta", "surface": "bare Cu(111)", "series": ["Adsorption of compounds of Ta on bare Cu(111), changing the ligands", "Adsorption of Ta(NtBu)(NMe2)3 on the metals, nitrides and oxides that meet in selective deposition, changing the surface"], "definition": "The energy of the slab with one adsorbate, less those of the relaxed clean slab and the free adsorbate, so that a negative one means binding. It has no zero-point, thermal or spin–orbit term.", "method": "Plane-wave PAW DFT, with a dipole correction and Gaussian smearing of 0.2 eV, extrapolated to none. r²SCAN+rVV10 relaxed the slabs at a cutoff of 570 eV with a shifted 2×2 mesh, and their energies are single points with a shifted 3×3 mesh. rev-vdW-DF2 and vdW-DF2 each relaxed the lowest structure and its references again, with no search of its own (so a looser form may be lower in it) and with the slab scaled to its own lattice, at 510 eV (570 for vdW-DF2). The free adsorbate is in a box, at Γ with 0.01 eV of smearing, relaxed from a conformer that the learned potential OrbMol chose. The DFT code's cutoffs are the middle of a smooth edge, and its single points have its search for lower electronic states. The slab's runs have no spin.", "slab": "The slab was cut from the bulk crystal, with 4 atomic layers. The lowest 2 are held at the bulk's places. Its pattern was then repeated in a wider cell. Its cell has 108 Cu, and one adsorbate on one side, which is 0.67 per nm².", "search": "The learned potential PET-MAD with D3 and another learned potential proposed poses from 240 starts and 48 further moves. DFT took a few steps in 10 trials, and went on to relax 3. The search was for the whole molecule, and didn't look for its reactions, whose products may lie much lower. Starts were put in contact, so a barrier may lie between the gas and a structure here.", "known_errors": "Against 16 measured energies of NH₃ and small organic molecules on Cu, Ag, Au and Pt, r²SCAN+rVV10 failed our check. It missed them by 0.22 eV on average (31% of their mean), always binding too strongly, and changes between like cases by 0.22 eV (42%). The other methods' errors in the energies were 11% in rev-vdW-DF2, 34% in vdW-DF2 and 55% in RPBE (4 cases). None of those adsorbates had Ta. Against the RPA on its own structures, on Cu, Ru, Mo and TiN, r²SCAN+rVV10 bound molecules more strongly by 0.42 eV on average (44%, in 38 cases), and atoms and radicals by 0.45 eV (12%, in 17). rev-vdW-DF2 did so by 21% and 13%. In 70 random cases, two searches that were at least as thorough as this one differed by over 0.05 eV in five (by up to 1.2 eV, or about 50%), and in a sixth only one of them found a minimum with the molecule whole. So a lower structure is missed in a few per cent or more. In 25 cases, 1.3 to 2 times the area moved the energy by 0.02 eV on average (1%), and 0.19 at most. On ten metallic faces two more held layers moved CO's and O's energies by 0.06 eV on average (2%), and by 0.13 at most.", "notes": ["Relaxed again without the slab, the molecule ended 0.03 eV below its first form in r²SCAN+rVV10, and the energies count from that lower one, which needn't be the lower in the other functionals."], "adsorption_energy_eV": {"r²SCAN+rVV10": -2.0, "rev-vdW-DF2": -1.43, "vdW-DF2": -0.51}, "agreement": "The 3 functionals agree on the sign. They span 1.49 eV, or 74% of r²SCAN+rVV10's value.", "log10_of_the_desorption_rate_per_s": {"about": "Only an estimate, which takes the binding energy for the barrier. Its prefactor of 1e16 per second is assumed, and could be off by two or three powers of ten. Each 0.1 eV of error in the energy is about another, and r²SCAN+rVV10 mostly binds too strongly, so the true rate is probably higher, and may lie outside the range. A reaction may come first.", "150 °C": {"r²SCAN+rVV10": -8, "range_over_the_functionals": [-8, 10]}, "300 °C": {"r²SCAN+rVV10": -2, "range_over_the_functionals": [-2, 12]}}, "in_r²SCAN+rVV10": {"geometry": {"about": "A bond here is a distance within 0.4 Å of the sum of two covalent radii, or 0.3 Å with H.", "binding": "Its Ta is bonded to 2 Cu of the surface; 2 of its N are each bonded to 1 Cu of the surface.", "bonds_to_the_surface": {"adsorbate Ta (which had bonds to 4 N) to surface Cu": {"ang": [2.86, 2.99], "bond_index_ICOBI": [0.19, 0.16]}, "adsorbate N (which had bonds to 2 C and 1 Ta) to surface Cu": {"ang": [2.04, 2.04], "bond_index_ICOBI": [0.23, 0.24]}}, "height_of_its_lowest_N_over_the_outermost_Cu_ang": 2.27, "its_most_changed_bonds_free_and_adsorbed_ang": {"Ta–N": [[1.996, 2.215], [1.996, 2.215], [1.996, 1.974], [1.776, 1.768]], "C–N": [[1.447, 1.469], [1.447, 1.469], [1.45, 1.466], [1.45, 1.466]]}, "largest_move_in_the_slab_but_for_H_ang": {"Cu": 0.24}, "shortest_distance_to_its_periodic_images_ang": 4.97}, "parts_of_the_energy_eV": {"straining_the_slab": 0.27, "straining_the_adsorbate": 2.3, "between_its_periodic_images_without_the_slab": -0.01, "joining_the_two_in_those_shapes": -4.56}, "rVV10's_term_within_the_whole_eV": -1.26, "bader_charges_e": {"net_on_the_adsorbate's_atoms": 0.03, "at_its_closest_bonds_before_and_after": {"adsorbate Ta (which had bonds to 4 N)": [2.51, 2.36], "adsorbate N (which had bonds to 2 C and 1 Ta)": [-1.25, -1.19], "surface Cu": [-0.03, -0.18]}}, "dipole_of_the_free_adsorbate_debye": 1.53, "work_function_clean_and_covered_eV": [4.94, 3.74], "d_band_centre_of_the_clean_site_from_the_fermi_level_eV": {"Cu": -2.6}, "other_relaxed_structures": [{"binding": "Its Ta is bonded to 3 Cu of the surface; 2 of its N are each bonded to 1 Cu of the surface.", "closest_bonds": ["adsorbate Ta (which had bonds to 4 N) to surface Cu, 2.67 Å", "adsorbate N (which had bonds to 2 C and 1 Ta) to surface Cu, 2.05 Å"], "energy_from_the_same_zero_eV": -1.87}, {"binding": "3 of its N are each bonded to 1 Cu of the surface.", "closest_bonds": ["adsorbate N (which had bonds to 2 C and 1 Ta) to surface Cu, 2.18 Å", "adsorbate N (which had bonds to 2 C and 1 Ta) to surface Cu, 2.18 Å"], "energy_from_the_same_zero_eV": -1.71}], "structure": {"about": "In Å, from the slab's nearest atom, with z along the outward normal.", "cell_ang": [[13.081, 0.0, 0.0], [-6.541, 11.329, 0.0], [0.0, 0.0, 30.0]], "adsorbate": ["Ta -1.21 1.77 2.36", "C -3.84 -1.10 3.39", "C -3.75 0.38 3.77", "C -5.05 1.07 3.36", "C -3.58 0.49 5.29", "N -2.61 1.00 3.13", "H -3.88 -1.21 2.30", "H -4.75 -1.54 3.81", "H -2.98 -1.66 3.76", "H -5.90 0.53 3.76", "H -5.14 1.09 2.27", "H -5.09 2.10 3.72", "H -3.54 1.54 5.60", "H -4.44 0.03 5.79", "H -2.68 -0.01 5.62", "C -1.23 4.91 2.52", "N -2.05 3.80 2.04", "C -3.39 4.00 2.60", "H -1.66 5.88 2.24", "H -1.16 4.88 3.62", "H -0.22 4.87 2.12", "H -4.09 3.25 2.21", "H -3.78 5.00 2.34", "H -3.37 3.91 3.70", "C 1.13 3.07 3.58", "N -0.12 2.38 3.89", "C -0.32 2.28 5.32", "H 1.28 3.15 2.50", "H 1.99 2.53 4.00", "H 1.13 4.09 3.99", "H -1.26 1.76 5.53", "H 0.50 1.72 5.79", "H -0.35 3.27 5.78", "C -0.49 -1.25 2.58", "N 0.06 -0.01 2.04", "C 1.44 0.09 2.54", "H -1.49 -1.44 2.18", "H 0.14 -2.11 2.31", "H -0.55 -1.21 3.68", "H 1.95 0.97 2.14", "H 1.44 0.15 3.64", "H 2.02 -0.79 2.25"], "nearest_atoms_of_the_slab": ["Cu 0.00 0.00 0.00", "Cu -2.14 3.72 0.00", "Cu 0.05 5.02 -0.27", "Cu 2.23 1.25 -0.27", "Cu -2.19 -1.31 -0.27", "Cu 2.21 -1.30 -0.26", "Cu -2.16 6.28 -0.26", "Cu -4.37 2.47 -0.27", "Cu 0.03 -2.57 -0.26", "Cu -4.36 5.01 -0.26", "Cu -4.35 -0.04 -0.25", "Cu -2.19 1.21 -0.27", "Cu -6.53 1.22 -0.24", "Cu -4.35 -2.56 -0.24", "Cu 2.20 3.75 -0.24", "Cu 0.03 2.48 -0.26", "Cu 0.03 7.53 -0.25", "Cu -2.16 -3.82 -0.25", "Cu -6.53 3.74 -0.24", "Cu 4.39 -0.04 -0.25", "Cu -4.34 7.52 -0.24", "Cu 2.21 6.26 -0.24", "Cu -6.52 -1.29 -0.24", "Cu 4.39 2.49 -0.23", "Cu -2.16 8.78 -0.24"]}}, "as_the_other_functionals_relaxed_it": {"rev-vdW-DF2": {"lattice_longer_by_percent": 1.3, "bond_from_its_Ta_to_Cu_ang": 2.89}, "vdW-DF2": {"lattice_longer_by_percent": 5.4, "bond_from_its_Ta_to_Cu_ang": 3.07}}, "orbital_levels_from_the_vacuum_eV": {"about": "An empty level within 1.2 eV of the vacuum is left out.", "r²SCAN+rVV10": {"free_adsorbate": {"highest_filled": -4.68}}}, "runs_below": "They are those on the slab with its adsorbate, and any that ran out of memory. The references' had like inputs, and are left out with their warnings. The first steps were stopped after six on purpose, which the DFT code can call a failure.", "run_times": ["relaxations with a learned potential, and not DFT (150 atoms): 53 s on one shared H100.", "search for poses with the learned potential PET-MAD-S 1.6.0 and D3 (150 atoms): 2,593 s on 16 vCPUs (AMD EPYC).", "run in the DFT code that needed more memory, 8 runs: 249 to 518 s each on 8 vCPUs (AMD EPYC, Intel Xeon).", "r²SCAN+rVV10 first steps from several poses in the DFT code, 3 runs (150 atoms): 991 to 2,425 s each on 16 vCPUs (AMD EPYC).", "r²SCAN+rVV10 relaxation, 3 runs (150 atoms): 120 to 464 s each on 16 vCPUs (AMD EPYC, Intel Xeon).", "run in the DFT code that needed more memory: 1,164 s on 16 vCPUs (AMD EPYC).", "r²SCAN+rVV10 single point (150 atoms): 1,171 s on 32 vCPUs (Intel Xeon).", "r²SCAN+rVV10 single point, 2 runs (150 atoms): 962 to 990 s each on 16 vCPUs (AMD EPYC, Intel Xeon).", "rev-vdW-DF2 relaxation (150 atoms): 1,019 s on 16 vCPUs (AMD EPYC).", "rev-vdW-DF2 single point (150 atoms): 114 s on 32 vCPUs (AMD EPYC).", "vdW-DF2 relaxation (150 atoms): 1,275 s on 16 vCPUs (AMD EPYC).", "vdW-DF2 single point (150 atoms): 234 s on 32 vCPUs (Intel Xeon)."]}